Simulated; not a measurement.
{"formula": "ZnAlCrS4", "space_group": "Imma", "property": "infrared spectrum", "method": {"name": "r²SCAN, from the harmonic vibrations at Γ and the Born charges, with those charges from Berry phases, and with the electronic permittivity in PBEsol+U (U = 2.8 eV on Cr)", "program": "dft", "known_error": "In our tests of r²SCAN on 200 measured infrared and Raman lines of 41 crystals, half of the frequencies were within 1.6% and nine in ten within 7%, soft ones worst, but no intensity was compared with a measurement; none of those tests was on a magnet."}, "notes": ["By symmetry, the optical modes are 5Ag + 2B1g + 4B2g + 4B3g, seen in Raman spectra alone; 8B1u + 6B2u + 6B3u, seen in infrared spectra alone; and 4Au, seen in neither.", "Only a few kinds of bond are examined in naming a mode's motion, so it may also stretch others.", "The lines are at their harmonic, transverse frequencies. Stability away from Γ wasn't calculated. Intensities are areas, averaged over directions and for a mole of the formula as it's written. A relative one has the largest as 100, and is null where symmetry forbids the line. Brackets give the direction of the field that is absorbed. Only the main shares of the kinetic energy are given.", "The remaining notes are on the crystal's structure and ground state.", "r²SCAN can choose the wrong magnetic order, or give one to a crystal that really has none."], "caution": "Some of these results are doubtful; see the notes after them.", "values": {"infrared_active_lines": 20, "strongest_line_cm-1": 341, "its_intensity_km_per_mol": 865, "total_intensity_km_per_mol": 2834, "highest_polar_longitudinal_frequency_cm-1": 435, "lines": [{"frequency_cm-1": 122, "symmetry": "B2u (∥ b)", "relative_intensity": 3, "raman_active": false, "kinetic_energy": "Zn 49%, S 25%, Cr 25%"}, {"frequency_cm-1": 124, "symmetry": "B3u (∥ a)", "relative_intensity": 1, "raman_active": false, "kinetic_energy": "Zn 52%, S 28%, Al 19%"}, {"frequency_cm-1": 128, "symmetry": "B1u (∥ c)", "relative_intensity": 2, "raman_active": false, "kinetic_energy": "Zn 52%, S 26%"}, {"frequency_cm-1": 131, "symmetry": "B2g", "relative_intensity": null, "raman_active": true, "kinetic_energy": "Zn 87%"}, {"frequency_cm-1": 132, "symmetry": "Ag", "relative_intensity": null, "raman_active": true, "kinetic_energy": "Zn 86%"}, {"frequency_cm-1": 133, "symmetry": "B3g", "relative_intensity": null, "raman_active": true, "kinetic_energy": "Zn 85%, S 15%"}, {"frequency_cm-1": 142, "symmetry": "B3u (∥ a)", "relative_intensity": 0, "raman_active": false, "kinetic_energy": "S 46%, Al 37%, Cr 17%"}, {"frequency_cm-1": 143, "symmetry": "B2u (∥ b)", "relative_intensity": 0, "raman_active": false, "kinetic_energy": "Cr 47%, S 43%"}, {"frequency_cm-1": 144, "symmetry": "Au", "relative_intensity": null, "raman_active": false, "kinetic_energy": "S 44%, Cr 30%, Al 26%"}, {"frequency_cm-1": 201, "symmetry": "Au", "relative_intensity": null, "raman_active": false, "kinetic_energy": "Al 42%, Cr 35%, S 23%"}, {"frequency_cm-1": 208, "symmetry": "B1u (∥ c)", "relative_intensity": 3, "raman_active": false, "kinetic_energy": "Cr 47%, Al 31%, S 22%"}, {"frequency_cm-1": 213, "symmetry": "B1g", "relative_intensity": null, "raman_active": true, "kinetic_energy": "S 100%"}, {"frequency_cm-1": 223, "symmetry": "B2g", "relative_intensity": null, "raman_active": true, "kinetic_energy": "S 99%"}, {"frequency_cm-1": 237, "symmetry": "B3g", "relative_intensity": null, "raman_active": true, "kinetic_energy": "S 99%"}, {"frequency_cm-1": 243, "symmetry": "Ag", "relative_intensity": null, "raman_active": true, "kinetic_energy": "S 99%"}, {"frequency_cm-1": 253, "symmetry": "B1g", "relative_intensity": null, "raman_active": true, "kinetic_energy": "S 100%"}, {"frequency_cm-1": 268, "symmetry": "B3u (∥ a)", "relative_intensity": 9, "raman_active": false, "kinetic_energy": "S 38%, Zn 23%, Cr 22%", "motion": "stretches Zn–S"}, {"frequency_cm-1": 274, "symmetry": "B1u (∥ c)", "relative_intensity": 2, "raman_active": false, "kinetic_energy": "S 39%, Zn 21%, Al 20%", "motion": "stretches Zn–S"}, {"frequency_cm-1": 275, "symmetry": "B2u (∥ b)", "relative_intensity": 5, "raman_active": false, "kinetic_energy": "S 43%, Zn 26%, Cr 18%", "motion": "stretches Zn–S"}, {"frequency_cm-1": 283, "symmetry": "B3g", "relative_intensity": null, "raman_active": true, "kinetic_energy": "S 91%"}, {"frequency_cm-1": 290, "symmetry": "Ag", "relative_intensity": null, "raman_active": true, "kinetic_energy": "S 93%"}, {"frequency_cm-1": 293, "symmetry": "B2g", "relative_intensity": null, "raman_active": true, "kinetic_energy": "S 93%"}, {"frequency_cm-1": 307, "symmetry": "Au", "relative_intensity": null, "raman_active": false, "kinetic_energy": "S 60%, Cr 34%"}, {"frequency_cm-1": 309, "symmetry": "B3u (∥ a)", "relative_intensity": 0, "raman_active": false, "kinetic_energy": "S 55%, Al 34%", "motion": "stretches Al–S"}, {"frequency_cm-1": 311, "symmetry": "B2u (∥ b)", "relative_intensity": 0, "raman_active": false, "kinetic_energy": "S 57%, Cr 30%"}, {"frequency_cm-1": 325, "symmetry": "B1u (∥ c)", "relative_intensity": 1, "raman_active": false, "kinetic_energy": "S 75%", "motion": "stretches Al–S"}, {"frequency_cm-1": 325, "symmetry": "B2u (∥ b)", "relative_intensity": 58, "raman_active": false, "kinetic_energy": "Cr 47%, S 46%"}, {"frequency_cm-1": 330, "symmetry": "Au", "relative_intensity": null, "raman_active": false, "kinetic_energy": "S 74%, Al 26%", "motion": "stretches Al–S"}, {"frequency_cm-1": 332, "symmetry": "B1u (∥ c)", "relative_intensity": 21, "raman_active": false, "kinetic_energy": "Cr 60%, S 40%"}, {"frequency_cm-1": 341, "symmetry": "B1u (∥ c)", "relative_intensity": 50, "raman_active": false, "kinetic_energy": "S 50%, Al 47%"}, {"frequency_cm-1": 341, "symmetry": "B3u (∥ a)", "relative_intensity": 100, "raman_active": false, "kinetic_energy": "Al 50%, S 37%", "motion": "stretches Al–S"}, {"frequency_cm-1": 345, "symmetry": "B3g", "relative_intensity": null, "raman_active": true, "kinetic_energy": "S 95%", "motion": "stretches Zn–S"}, {"frequency_cm-1": 346, "symmetry": "Ag", "relative_intensity": null, "raman_active": true, "kinetic_energy": "S 95%", "motion": "stretches Zn–S"}, {"frequency_cm-1": 347, "symmetry": "B2g", "relative_intensity": null, "raman_active": true, "kinetic_energy": "S 95%", "motion": "stretches Zn–S"}, {"frequency_cm-1": 391, "symmetry": "B3u (∥ a)", "relative_intensity": 2, "raman_active": false, "kinetic_energy": "S 49%, Al 32%, Cr 19%", "motion": "stretches Al–S"}, {"frequency_cm-1": 392, "symmetry": "B1u (∥ c)", "relative_intensity": 27, "raman_active": false, "kinetic_energy": "S 52%, Al 27%, Cr 21%", "motion": "stretches Al–S"}, {"frequency_cm-1": 399, "symmetry": "Ag", "relative_intensity": null, "raman_active": true, "kinetic_energy": "S 100%", "motion": "stretches Zn–S"}, {"frequency_cm-1": 404, "symmetry": "B2u (∥ b)", "relative_intensity": 41, "raman_active": false, "kinetic_energy": "Al 47%, S 39%", "motion": "stretches Al–S"}, {"frequency_cm-1": 422, "symmetry": "B1u (∥ c)", "relative_intensity": 0, "raman_active": false, "kinetic_energy": "S 50%, Al 45%", "motion": "stretches Al–S"}]}, "structure": {"cell": {"a": 7.068, "b": 7.078, "c": 10.013}, "sites": [["Zn", "4e", 0, 0.25, 0.6262], ["Al", "4c", 0.25, 0.25, 0.25], ["Cr", "4a", 0, 0, 0], ["S", "8h", 0, 0.0191, 0.2406], ["S", "8i", 0.2317, 0.25, 0.0099]], "relaxed_in": "r²SCAN", "starting_structure": "a calculated one from the Materials Project"}, "ground_state": {"method": "r²SCAN", "program": "dft", "energy_above_hull_meV_per_atom": 0, "magnetic_order": "antiferromagnetic"}, "notes_on_the_results": {"notes": ["Those differ slightly, which adds to the error of any difference between the runs, and can by itself fail a check.", "HSE06 gave no electronic permittivity. The response to a field didn't converge with the k-points of our usual mesh, and no finer one was run. So PBEsol stood in for HSE06, with a U of 2.8 eV on Cr. In our tests PBEsol+U's value was 8 to 34% above HSE06's in seven magnets, and 81% in one with a narrow gap, so it doesn't compare well with another crystal's in HSE06.", "The Born charges, as means over directions and each element's atoms, are 2.26 for Zn, 3.02 for Al, 2.09 for Cr and −1.84 for S. A line's dipole needn't follow from the mean Born charges, since their principal values run from 2.13 to 4.17 for Al, from 1.51 to 3.02 for Cr and from −2.30 to −1.46 for S.", "The remaining notes are on the crystal's structure and ground state.", "Without a U, the gap in r²SCAN of a compound with moments on an open d shell can be several times too narrow."]}, "run_times": {"this_property": ["r²SCAN finite-difference Γ-point phonons with their ground state (28 atoms, 36 k-points, spin-polarised): 4.5 min on 16 vCPUs (AMD EPYC).", "r²SCAN single point with Berry-phase polarisation, 16 runs (28 atoms, 48 k-points, spin-polarised): 20 to 43 s each on 16 vCPUs, summing to 8.9 min.", "HSE06 single point (28 atoms, 8 k-points, spin-polarised): 37 s on 16 vCPUs (Intel Xeon).", "HSE06 DFPT permittivity and Born charges with their ground state (28 atoms, 8 k-points, spin-polarised): 33 min on 32 vCPUs (AMD EPYC).", "PBEsol+U single point (28 atoms, 24 k-points, spin-polarised): 19 s on 4 vCPUs (AMD EPYC).", "PBEsol+U single point (28 atoms, 72 k-points, spin-polarised): 15 s on 16 vCPUs (AMD EPYC).", "PBEsol+U single point with band energies, 3 runs (28 atoms, 72 k-points, spin-polarised): from 14 s (bands at 7 k-points) to 25 s (bands at 42 k-points) on 16 vCPUs (AMD EPYC), summing to 56 s.", "PBEsol+U DFPT permittivity and Born charges with their ground state (28 atoms, 8 k-points, spin-polarised): 1.9 min on 16 vCPUs (AMD EPYC).", "PBEsol+U DFPT permittivity and Born charges with their ground state (28 atoms, 36 k-points, further k-points of its own for the field's response, spin-polarised): 65 s on 16 vCPUs (AMD EPYC).", "Together these used 22 vCPU-hours."]}}